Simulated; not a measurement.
{"formula": "C12H22B12Cl12N4", "space_group": "P-1", "property": "band gap", "method": {"name": "HSE06, without phonons or spin–orbit coupling, but for the values that name the coupling", "program": "dft", "known_error": "In our tests on crystals of molecules or rare-gas atoms, HSE06's gap was 2 to 4.6 eV narrower than our G₀W₀'s and 3.8 narrower than one measured band gap, though 0.3 above one edge of absorption."}, "notes": ["Coordinates of k are in the reciprocal axes of the conventional cell."], "structure": {"cell": {"a": 9.432, "b": 9.471, "c": 9.982, "alpha": 104.23, "beta": 107.63, "gamma": 103.06}, "sites": [["C", "2i", 0.05, 0.272, 0.3192], ["C", "2i", 0.0879, 0.011, 0.2731], ["C", "2i", 0.0489, 0.7453, 0.5877], ["C", "2i", 0.2135, 0.9601, 0.2866], ["C", "2i", 0.3016, 0.2136, 0.3679], ["C", "2i", 0.5047, 0.0867, 0.3672], ["H", "2i", 0.0246, 0.2788, 0.5284], ["H", "2i", 0.0357, 0.0515, 0.7684], ["H", "2i", 0.0228, 0.7543, 0.7979], ["H", "2i", 0.1317, 0.3885, 0.3593], ["H", "2i", 0.1141, 0.664, 0.5927], ["H", "2i", 0.1342, 0.861, 0.6317], ["H", "2i", 0.2204, 0.8453, 0.2567], ["H", "2i", 0.379, 0.3308, 0.4112], ["H", "2i", 0.4127, 0.8244, 0.5282], ["H", "2i", 0.5098, 0.9739, 0.3692], ["H", "2i", 0.4669, 0.8928, 0.7259], ["B", "2i", 0.3016, 0.4619, 0.9239], ["B", "2i", 0.3864, 0.3492, 0.0236], ["B", "2i", 0.41, 0.5439, 0.1206], ["B", "2i", 0.3979, 0.3399, 0.8478], ["B", "2i", 0.4352, 0.6545, 0.0031], ["B", "2i", 0.4288, 0.5274, 0.8351], ["N", "2i", 0.1457, 0.1693, 0.3236], ["N", "2i", 0.3456, 0.0884, 0.3465], ["Cl", "2i", 0.0937, 0.4227, 0.8453], ["Cl", "2i", 0.2661, 0.1863, 0.0434], ["Cl", "2i", 0.3181, 0.5895, 0.2519], ["Cl", "2i", 0.286, 0.171, 0.686], ["Cl", "2i", 0.3675, 0.8163, 0.0033], ["Cl", "2i", 0.3553, 0.5533, 0.6577]], "relaxed_in": "r²SCAN+rVV10", "starting_structure": "a measured one from the Crystallography Open Database"}, "values": {"band_gap_eV": 4.7, "gap_type": "indirect", "valence_top_at": "zone-boundary point k = (0, 0.5, −0.5)", "conduction_bottom_at": "Γ", "least_direct_gap_eV": 4.76, "least_direct_gap_at": "Γ", "band_gap_with_spin_orbit_eV": 4.7}, "ground_state": {"method": "r²SCAN+rVV10", "program": "dft", "energy_above_hull_meV_per_atom": 157, "band_gap_eV": 3.88, "magnetic_order": "none"}, "notes_on_the_results": {"notes": ["Spin–orbit coupling doesn't change the gap in r²SCAN on this structure, and so is taken not to change HSE06's."]}, "run_times": {"this_property": ["HSE06 single point with band energies (62 atoms, 8 k-points, bands at 5 k-points): 39 s on 32 vCPUs (Intel Xeon).", "r²SCAN single point, 2 runs (62 atoms): 17 s (18 k-points) and 30 s (4×4×4 k-mesh) on 16 vCPUs (Intel Xeon).", "r²SCAN single point with band energies, 2 runs (62 atoms, 18 k-points): 22 s (bands at 14 k-points) and 90 s (bands at 76 k-points) on 16 vCPUs (Intel Xeon).", "r²SCAN+SOC single point with band energies (62 atoms, 18 k-points, with a search for the band edges over many further k-points): 67 s on 16 vCPUs (Intel Xeon).", "Together these used 81 vCPU-minutes.", "Of these, the runs added for a study of the band edges with spin–orbit coupling (methods run: r²SCAN, r²SCAN+SOC) used 60 vCPU-minutes.", "A calculation may also rest on runs that weren't added for it."]}}